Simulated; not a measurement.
{"formula": "Li2CoFeO4", "space_group": "Imma", "property": "effective masses", "method": {"name": "r²SCAN+U without spin–orbit coupling or phonons, as the bare bands' conductivity masses, averaged over each edge's carriers at 300 K", "program": "The DFT code and BoltzTraP2 26.3.1", "known_error": "We have no test on magnets, whose masses depend strongly on the functional and the U."}, "notes": ["A carrier's mass is the harmonic mean over directions.", "The distance to the next band is the least at one k-point, among the states within 0.1 eV of the edge.", "The moments are held in their order, which a real crystal may have lost at 300 K. Another order, even of nearly the same energy, can halve or double a heavy mass.", "Values are capped at 50 mₑ. A heavier mass is only rough, and the interpolation's noise can make it far too light.", "These masses can depend strongly on the U, and with the same U two codes differed by a quarter in one of our tests. Real carriers in such a crystal may hop as small polarons, which are left out.", "The remaining notes are on the crystal's structure and ground state.", "In our tests on oxides, the gap in r²SCAN with a U missed measured ones by 0.5 eV on average, and was about as often too wide as too narrow.", "r²SCAN+U can choose the wrong magnetic order, or give one to a crystal that really has none."], "structure": {"cell": {"a": 5.743, "b": 5.828, "c": 8.153}, "sites": [["Li", "4a", 0, 0, 0], ["Li", "4c", 0.25, 0.25, 0.25], ["Co", "4d", 0.25, 0.25, 0.75], ["Fe", "4b", 0, 0, 0.5], ["O", "8h", 0, 0.0242, 0.7467], ["O", "8i", 0.2421, 0.25, 0.511]], "relaxed_in": "r²SCAN+U (U = 2.3 eV on Co and 2.5 eV on Fe)", "starting_structure": "a calculated one from the Alexandria database"}, "values": {"electron_mass_mₑ": 2.3, "electron_masses_by_direction_mₑ": {"along b": 0.86, "along a": 8.2, "along c": "over 50"}, "electron_density_of_states_mass_mₑ": 5.0, "effective_density_of_conduction_states_at_300_K_per_cm3": 2.8e+20, "distance_to_the_next_conduction_band_of_its_spin_eV": 0.07, "hole_mass_mₑ": 2.0, "hole_masses_by_direction_mₑ": {"along b": 0.85, "along a": 3.2, "along c": "over 50"}, "hole_density_of_states_mass_mₑ": 5.5, "effective_density_of_valence_states_at_300_K_per_cm3": 3.2e+20, "distance_to_the_next_valence_band_of_its_spin_eV": 0.0}, "ground_state": {"method": "r²SCAN+U", "program": "dft", "energy_above_hull_meV_per_atom": 37, "magnetic_order": "antiferromagnetic"}, "notes_on_the_results": {"notes": ["Electrons: 0.86 mₑ along b, 8.17 along a and 1500 along c, with a harmonic mean of 2.34. Their density-of-states mass, with all bands and valleys, is 5.04 mₑ. At the edge's own wavevector, the next band of its spin lies 0.27 eV higher. Among the states within 0.1 eV of the edge, that vertical distance falls to about 0.07 eV.", "Holes: 0.85 mₑ along b, 3.24 along a and 250 along c, with a harmonic mean of 2.01. Their density-of-states mass, with all bands and valleys, is 5.49 mₑ. At the edge's own wavevector, the next band of its spin lies 0.02 eV lower. Among the states within 0.1 eV of the edge, that vertical distance falls to zero.", "The magnetic cell is twice as large as the crystal's primitive cell. That folds the bands, so the next band can be the same one, brought from another wavevector.", "The remaining notes are on the crystal's structure and ground state.", "In r²SCAN+U, the closest state found with a higher spin on all of its Co lies 439 meV per such Co above the ground state. The balance between spin states depends strongly on the U, so the real crystal may be in another.", "Its low-spin Co has almost no moment, but its two spins fill different mixtures of the d orbitals. This method can give that near a spin crossover, and it may not be real.", "Its competing phases had fewer starts in their searches, so one with Co may have a lower state too, which would raise the energy above the hull."]}, "run_times": {"this_property": ["r²SCAN+U single point with band energies (32 atoms, 150 k-points, bands at 65 k-points, spin-polarised): 6.0 min on 4 vCPUs (Intel Xeon).", "r²SCAN+U single point with band energies, 4 runs (32 atoms, 150 k-points, spin-polarised): from 2.0 min (bands at 260 k-points) to 5.5 min (bands at 275 k-points) on 16 vCPUs (Intel Xeon), summing to 12 min.", "BoltzTraP2, band interpolation and Boltzmann transport (32 atoms, 16 bands, 576 irreducible k-points): 10 s on 4 vCPUs (AMD EPYC).", "Together these used 3.7 vCPU-hours."]}}